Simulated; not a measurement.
{"formula": "Pu(PO4)F", "space_group": "Pnma", "property": "relaxed structure and formation energy", "method": {"name": "r²SCAN+U (U = 1 eV on Pu)", "program": "dft", "known_error": "On 18 oxides and halides of Np and Pu in our tests, each left out of the fit of its elements' energies, it missed measured formation enthalpies by 0.04 eV per atom on average, but, partly against estimated enthalpies, it put some halides 0.05 to 0.27 too low. Its competing phases and elements may have used any of our builds."}, "notes": ["A learned potential took the relaxation's first steps, and DFT finished it. No distortion of lower symmetry was looked for, except any that an order of spins or orbitals brings, so the crystal may be unstable against one.", "The values with spin–orbit coupling rest on a further run, with no atom moved and the spins started along c. All the others leave it out.", "The energies of the metals with a U, and of O₂, F₂ and Cl₂, each have a shift that is fitted to measured formation enthalpies.", "The density takes Pu's mass number as 244.", "A label such as O1 counts that element's sites, in the structure's order.", "The formation energy is relative to Pu's fitted energy, black P (measured enthalpies usually start from red P or else from white P, which lies higher), O₂'s fitted energy and F₂'s fitted energy.", "Our list of phases has no other structure of this formula, so none was compared.", "The moments on plutonium are the spins alone, without the orbital moment, which opposes the spin and is usually as large or larger. The real moments on plutonium, and their order, may be quite different, or they may vanish.", "Plutonium has no stable isotope, so this crystal is radioactive.", "The formation energy isn't corrected for spin–orbit coupling.", "In our tests on NpO₂ and PuO₂, the gap in r²SCAN+U was 0.9 to 1.4 eV too narrow (against the measured gaps in McCleskey et al., J. Appl. Phys. 113, 013515, 2013).", "r²SCAN+U can choose the wrong magnetic order, or give one to a crystal that really has none."], "caution": "Some of these results are doubtful; see the notes after them.", "values": {"formation_energy_eV_per_atom": -3.158, "energy_above_hull_meV_per_atom": 0, "band_gap_eV": 1.72, "gap_is_direct": true, "least_direct_gap_eV": 1.72, "density_g_per_cm3": 6.29, "volume_Å3_per_atom": 13.5, "magnetic_order": "ferromagnetic", "kind_of_order_is_decided_in_this_method": false, "net_moment_μB_per_formula_unit": 4.0, "band_gap_with_spin_orbit_eV": 1.86, "dimensions_of_bonding": 3, "is_polar": false, "nearest_neighbours_Å": {"P–O": 1.51, "Pu–O": 2.2, "Pu–F": 2.27}, "neighbours": {"Pu": "6 O at 2.20 to 2.54 Å and 2 F at 2.27 and 2.29 Å", "P": "4 O (1 at 1.51, 1 at 1.53 and 2 at 1.56 Å)", "O1": "1 P at 1.53 Å and 1 Pu at 2.20 Å", "O2": "1 P at 1.51 Å and 1 Pu at 2.26 Å", "O3": "1 P at 1.56 Å and 2 Pu at 2.30 and 2.54 Å", "F": "2 Pu at 2.27 and 2.29 Å (160° apart)"}, "lowest_mixture_of_other_formulas": [{"formula": "Pu2O(PO4)2", "space_group": "Cmce", "share_of_atoms": 0.464, "formation_energy_eV_per_atom": -3.032, "structure_is_by_analogy": true}, {"formula": "PuP2O7", "space_group": "P2_12_12_1", "share_of_atoms": 0.357, "formation_energy_eV_per_atom": -2.826, "structure_is_by_analogy": true}, {"formula": "PuF4", "space_group": "C2/c", "share_of_atoms": 0.179, "formation_energy_eV_per_atom": -3.89, "structure_is_from": "the Materials Project"}], "energy_above_that_mixture_meV_per_atom": -46}, "structure": {"cell": {"a": 8.631, "b": 6.982, "c": 6.274}, "sites": [["Pu", "4c", 0.0491, 0.25, 0.1498], ["P", "4c", 0.3919, 0.25, 0.8147], ["O", "4c", 0.001, 0.25, 0.4939], ["O", "4c", 0.2239, 0.25, 0.881], ["O", "8d", 0.0701, 0.5774, 0.1667], ["F", "4c", 0.285, 0.25, 0.309]], "relaxed_in": "r²SCAN+U (U = 1 eV on Pu)", "before_relaxation": {"source": "a guess, made by putting other elements into another crystal's structure, and relaxing or resizing it with learned potentials", "space_group": "Pnma", "cell": {"a": 8.582, "b": 6.912, "c": 6.322}, "sites": [["Pu", "4c", 0.0544, 0.25, 0.1468], ["P", "4c", 0.4022, 0.25, 0.8205], ["O", "4c", 0.0124, 0.25, 0.4923], ["O", "4c", 0.2337, 0.25, 0.889], ["O", "8d", 0.0628, 0.5765, 0.1718], ["F", "4c", 0.2906, 0.25, 0.3069]]}}, "notes_on_the_results": {"notes": ["The hull is built from a list of measured and predicted phases of these elements, in the same method. Most of those were relaxed by a learned potential and then loosely by DFT, which in a few left the potential's cell as it was. Where a further search of such a phase's structure and magnetic order ended lower and lowers the hull, that result counts.", "Through its 6 O and 2 F, Pu shares edges with 2 Pu and 1 P, and corners with 2 Pu and 4 P. Through its 4 O, P shares an edge with 1 Pu, and corners with 4 Pu.", "The relaxed crystal is itself among the listed phases, one built by analogy with a form of NpPO₄F.", "The magnetic order is undecided, since the lowest states are too close to rank with confidence.", "The gap depends on the order: in r²SCAN+U and on the same k-points, another state, with opposed spins and no net moment, has a gap that is 0.14 eV wider.", "Occupations of the f shells' natural orbitals, out of 1 for each spin, with U = 1 eV on Pu: Pu, majority 0.99 × 3, 0.98, 0.13, 0.10, 0.09 and minority 0.09 × 2, 0.06 × 2, 0.04, 0.03 × 2. These 5f orbitals are found without spin–orbit coupling, which would mix them, so the real states are combinations of them.", "The electrons with a U may settle in several states, and this is the lowest that a search found in this cell.", "The band gap is direct, at Γ. Both edges of the gap belong to the majority spin. The valence bands are as high at a point near k = (0, 0, 0.22), to within 0.01 eV. Here k is in the reciprocal axes of the conventional cell."]}, "run_times": {"relaxation_and_ground_state": ["The learned potential PET-OMat, first guess at the structure, which DFT may not use (28 atoms): 11 s on 4 vCPUs (AMD EPYC).", "r²SCAN+U single point, 8 runs (28 atoms, spin-polarised): from 45 s to 1.9 min (both of those: 24 k-points, light settings) on 4 vCPUs (Intel Xeon), summing to 11 min.", "r²SCAN+U single point, 15 runs (spin-polarised): from 21 s (28 atoms, 24 k-points, light settings) to 4.9 min (28 atoms, 128 k-points) on 16 vCPUs, summing to 21 min.", "r²SCAN+U single point (112 atoms, 32 k-points, spin-polarised): 18 min on 32 vCPUs (Intel Xeon).", "r²SCAN+U search for the lowest filling of the orbitals, 2 runs (28 atoms, 8 k-points, spin-polarised, light settings): 39 s to 4.0 min each on 4 vCPUs (Intel Xeon).", "r²SCAN+U relaxation (28 atoms, 24 k-points, spin-polarised, 10 steps): 3.1 min on 16 vCPUs (Intel Xeon).", "r²SCAN+U single point with band energies, 3 runs (28 atoms, spin-polarised): from 32 s (24 k-points, bands at 13 k-points) to 1.8 min (128 k-points, bands at 53 k-points) on 16 vCPUs, summing to 3.1 min.", "r²SCAN+U+SOC single point with band energies, 2 runs (28 atoms, 24 k-points): 5.3 min (bands at 13 k-points) and 15 min (with a search for the band edges over many further k-points) on 16 vCPUs.", "Together these used 24 vCPU-hours."]}}